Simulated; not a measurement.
{"formula": "Ti2MoAl", "space_group": "P4/mmm", "property": "orbital make-up of the electronic states", "method": {"name": "r²SCAN, with Löwdin's projections of the states", "program": "our DFT code", "known_error": "In our tests on 61 crystals, our DFT code and VASP agreed within 0.05 eV on a centre and 1 point on a share nine times in ten, but another choice of orbitals often changes a share by 10 to 60% of itself, and typically moves a centre by 0.1 eV, or by 0.3 for an early metal's d and 0.7 for a metal's p."}, "notes": ["Our DFT code projects the states on free atoms' orbitals, made orthogonal by Löwdin's method, and our own script averages over energy, so counts and shares are approximate.", "A shell's centre is the mean energy of the middle 80% of its filled states, over all its element's atoms, and its marks are the means around their 10% and 90% points. Its count includes its share of the bonds, so a formally empty shell has one too.", "Energies are from the Fermi level, and states are counted down to −17 eV. A shell may have gaps between its marks, so its centre is a mean and needn't be a level. Weight in a distant band can pull a mark far out, and the centre too.", "Densities of states are of both spins, and are converged to about 5%, except beside narrow peaks and in dips. Those at the Fermi level are averaged over about 0.1 eV, so beside a steep edge they take in its tail.", "The rest of the states lies in shells that aren't named, such as most elements' outer s, or in no orbital, as between the atoms. Most metals' empty p shells aren't projected on, so their neighbours' counts and shares take in part of that weight."], "structure": {"cell": {"a": 3.247, "c": 6.087}, "sites": [["Ti", "2g", 0, 0, 0.2345], ["Mo", "1c", 0.5, 0.5, 0], ["Al", "1d", 0.5, 0.5, 0.5]], "relaxed_in": "r²SCAN", "starting_structure": "a calculated one from the Open Quantum Materials Database"}, "values": {"filled_shells": {"Ti 3d": {"electrons_per_atom": 2.9, "centre_eV": -1.55, "lower_mark_eV": -3.4, "upper_mark_eV": -0.4}, "Mo 4d": {"electrons_per_atom": 5.5, "centre_eV": -1.79, "lower_mark_eV": -3.2, "upper_mark_eV": -0.6}, "Al 3p": {"electrons_per_atom": 2.5, "centre_eV": -2.5, "lower_mark_eV": -5.5, "upper_mark_eV": -0.6}}, "states_at_the_fermi_level_per_eV_per_atom": 0.58, "mean_states_per_eV_per_atom_in_ranges_from_the_fermi_level": {"−1.5 to 0 eV": 1.16, "−0.3 to 0 eV": 0.71, "0 to 0.3 eV": 0.58, "0 to 1.5 eV": 0.75}, "shares_at_the_fermi_level_percent": {"Ti 3d": 54, "Mo 4d": 25, "Al 3p": 12, "the rest": 9}, "states_at_the_fermi_level_per_eV_per_atom_of_its_element": {"Ti 3d": 0.63, "Mo 4d": 0.58, "Al 3p": 0.28}}, "ground_state": {"method": "r²SCAN", "program": "our DFT code", "energy_above_hull_meV_per_atom": 0, "magnetic_order": "none"}, "notes_on_the_results": {"notes": ["Within 1.5 eV of the Fermi level the density of states, per eV and atom and averaged over about 0.1 eV, is highest (1.79) at the upper end of that range. Within 1.5 eV of the Fermi level it is lowest (0.42) at +0.50 eV."]}, "run_times": {"this_property": ["Our DFT code, r²SCAN single point with density of states (4 atoms, 726 k-points, 4,400-point k-mesh for the density of states): 15 s on 4 vCPUs (AMD EPYC)."]}}